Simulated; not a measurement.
{"formula": "Ag", "space_group": "Fm-3m", "property": "dilute substitutional solute", "of": {"solute": "Si"}, "method": {"name": "r²SCAN supercell, relaxed in a fixed cell and corrected for its strain", "program": "dft", "known_error": "In pure non-magnetic metals, plain r²SCAN missed 22 measured heats of solution by 0.13 eV on average and up to 0.5, 32 changes of volume by 0.6 Å³ and up to 3.8, with transition metals' the worst, and 18 bindings with a vacancy by 0.07 eV and up to 0.2, and all three heats at saturation were 0.3 to 0.7 eV too high."}, "notes": ["One atom of Si took the place of one of Ag in a supercell of 48 atoms that repeats every 10.1 Å, and the atoms were relaxed in the fixed cell.", "No site between the atoms was calculated. Each relaxation kept its starting symmetry, so a lower form with less would have been missed. Zero-point motion and the entropy of vibrations are left out."], "structure": {"cell": {"a": 4.105}, "sites": [["Ag", "4a", 0, 0, 0]], "relaxed_in": "r²SCAN", "starting_structure": "a measured one from the Crystallography Open Database"}, "values": {"replaces": "Ag", "heat_of_solution_from_its_element_eV": 0.83, "heat_of_solution_at_saturation_eV": 0.83, "change_of_volume_Å3_per_solute_atom": -2.7, "strongest_binding_with_a_neighbouring_vacancy_eV": 0.11}, "ground_state": {"method": "r²SCAN", "program": "dft", "energy_above_hull_meV_per_atom": 0, "magnetic_order": "none"}, "notes_on_the_results": {"notes": ["Its heat of solution is 0.83 eV, counted from Si (space group Fd-3m). None of the compounds of Si that were calculated would form first, so the heat at saturation is the same. The higher that is, the less dissolves.", "Relaxing moves the nearest atoms: 12 Ag by 0.02 Å inwards on average. By the cell's stress and the host's bulk modulus, each atom of Si would shrink the crystal by 2.7 Å³, or 15% of a mean atom's volume. No moment was put on the solute.", "Its binding energy with a vacancy of Ag at 2.90 Å is 0.11 eV, so they attract. There the Si hardly moves towards the empty site or away. That is counted from the solute and the vacancy in cells of their own, with every cell corrected for its strain."]}, "run_times": {"this_property": ["Choice of a supercell: 3 s on 16 vCPUs (AMD EPYC).", "r²SCAN single point, 3 runs (1 atom, 8,640 k-points): 38 to 40 s each on 4 vCPUs (AMD EPYC), summing to 2.0 min.", "r²SCAN single point, 6 runs: from 72 s (48 atoms, 3×3×3 k-mesh, spin-polarised) to 5.2 min (47 atoms, 180 k-points) on 16 vCPUs (AMD EPYC), summing to 14 min.", "r²SCAN relaxation in a fixed cell, 6 runs (3×3×3 k-mesh): from 33 s (48 atoms, 3 steps) to 89 s (48 atoms, 4 steps) on 16 vCPUs (AMD EPYC), summing to 6.0 min.", "Together these used 5.5 vCPU-hours.", "Its runs, timed or not, include those on the perfect crystal, but not any shared ones behind its elements' energies and its competing phases."]}}